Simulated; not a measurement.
{"formula": "LuCrOS2", "space_group": "C2/m", "property": "electric field gradients and quadrupole couplings", "method": {"name": "r²SCAN", "program": "dft", "known_error": "In our tests on 74 crystals, none a known magnet or with a U, 83 quadrupole couplings lay typically 10% from the measured ones, but small ones can be far off, and in four salts with nearly degenerate d orbitals Fe's Mössbauer splittings were mostly 1.6 to 3 times too large."}, "notes": ["The gradients are for atoms at rest. Vzz is the tensor's principal value of largest size. A coupling is the size of eQVzz/h, for the isotope's tabulated quadrupole moment Q (Stone, IAEA, INDC(NDS)-0833, 2021). A site's number counts its element's sites in the structure's order.", "Spin–orbit coupling is left out, which can move the gradients at and beside Lu. In our tests it moved some heavy elements' by next to nothing, and Bi's in Bi₂Se₃ by over half.", "The gradients are those of the magnetic state, whose order, uneven filling of the orbitals or slight distortion can give a site a gradient or an asymmetry that the structure's symmetry forbids. Where it makes a site's atoms differ, the largest is given. An NQR line leaves out the hyperfine field of that order, which would split it.", "The remaining notes are on the crystal's structure and ground state.", "r²SCAN can choose the wrong magnetic order, or give one to a crystal that really has none."], "caution": "The crystal's structure or ground state is in some doubt; see the notes after the results.", "structure": {"cell": {"a": 11.324, "b": 3.524, "c": 7.69, "beta": 91.54}, "sites": [["Lu", "4i", 0.2382, 0, 0.2989], ["Cr", "2a", 0, 0, 0], ["Cr", "2d", 0, 0.5, 0.5], ["O", "4i", 0.3317, 0, 0.5649], ["S", "4i", 0.0544, 0, 0.7019], ["S", "4i", 0.3581, 0, 0.9638]], "relaxed_in": "r²SCAN", "starting_structure": "a guess, made by putting other elements into another crystal's structure, and relaxing or resizing it with learned potentials"}, "values": {"sites": {"Lu": {"Vzz_1e21_V_per_m2": 21.9, "asymmetry": 0.0, "isotope": "175Lu", "quadrupole_coupling_size_MHz": 1846, "highest_NQR_line_MHz": 396}, "Cr1": {"Vzz_1e21_V_per_m2": 1.78, "asymmetry": 0.54, "isotope": "53Cr", "quadrupole_coupling_size_MHz": 6.46, "highest_NQR_line_MHz": 3.38}, "Cr2": {"Vzz_1e21_V_per_m2": -4.99, "asymmetry": 0.15, "isotope": "53Cr", "quadrupole_coupling_size_MHz": 18.1, "highest_NQR_line_MHz": 9.09}, "O": {"Vzz_1e21_V_per_m2": 3.53, "asymmetry": 0.1, "Vzz_axis": "towards a neighbouring Cr", "isotope": "17O", "quadrupole_coupling_size_MHz": 2.19, "highest_NQR_line_MHz": 0.655}, "S1": {"Vzz_1e21_V_per_m2": -2.54, "asymmetry": 0.27, "isotope": "33S", "quadrupole_coupling_size_MHz": 4.27, "highest_NQR_line_MHz": 2.16}, "S2": {"Vzz_1e21_V_per_m2": -3.84, "asymmetry": 0.71, "isotope": "33S", "quadrupole_coupling_size_MHz": 6.45, "highest_NQR_line_MHz": 3.49}}}, "ground_state": {"method": "r²SCAN", "program": "dft", "energy_above_hull_meV_per_atom": 53, "magnetic_order": "ferromagnetic"}, "notes_on_the_results": {"notes": ["By Löwdin's projections, O's p orbital along the axis of Vzz holds 1.62 electrons, and the two across it 1.69 each on average. These counts move charge from anions to cations, so they compare only between sites with like neighbours, and to about 0.03 electron. In our tests an imbalance of under 0.2 electron followed the gradient poorly.", "The remaining notes are on the crystal's structure and ground state.", "Without a U, the gap in r²SCAN of a compound with moments on an open d shell can be several times too narrow."]}, "run_times": {"this_property": ["r²SCAN single point with electric field gradients (10 atoms, 384 k-points, spin-polarised): 48 s on 16 vCPUs (Intel Xeon).", "r²SCAN single point (10 atoms, 384 k-points, spin-polarised): 36 s on 16 vCPUs (AMD EPYC).", "Together these used 22 vCPU-minutes."]}}